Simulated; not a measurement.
{"step": "AlH3Cl* → AlH3* + Cl*", "face": "Ni₂Al₃(10-11)", "about": "Part of a network of reactions for the thermal atomic layer deposition of Ni2Al3 on itself. The slab was cut from the crystal at rev-vdW-DF2's lattice (a = 4.023, c = 4.895 Å), and is 8.5 Å thick, with its lowest 56% of atoms held and Al outermost. In rev-vdW-DF2 it had the lowest surface energy of 27 endings of 9 low-index faces that aren't polar, each in its smallest cell, at chemical potentials midway between those of the film's equilibria with its two neighbouring solids. In rev-vdW-DF2's tests of this slab with Cl, CO and an adatom, a finer k-mesh than the energies' moved an energy of adsorption by up to 0.01 eV (0.9%), a wider cell (where the site was the same) by 0.01 eV (0.9%), and more held layers by 0.04 eV (2.9%), where the percentages are of those energies' mean size.", "method": "Plane-wave PAW DFT in our DFT code. rev-vdW-DF2 made the structures and vibrations, from starts that learned potentials proposed, and r²SCAN+rVV10, optB88-vdW and RPBE are single points on those structures. optB88-vdW is close kin to rev-vdW-DF2, so their agreement shows little, and RPBE has no dispersion, so it binds large fragments too weakly. A star marks what is adsorbed. Each fragment is alone in its cell on a clean face, where a film that grows is crowded and rough. Energies are electronic, with no zero-point energy unless they say so. The slab is Al60Ni30, with its lowest 50 atoms held, in a cell of 1.21 nm² by 25 Å, with a dipole correction. Its k-mesh is 2×2 shifted for structures and 3×3 for energies, which are extrapolated from a Gaussian smearing of 0.2 eV. Each energy had a search for lower electronic states. rev-vdW-DF2's also tested for a magnet, and the other methods have spin only where it found one. Wavenumbers are with the slab held still, so by the reduced mass the stretch of a bond to one of its atoms is too low, by up to about half where that atom is much the lighter. Reactants and products are each at their lowest found, and apart, from runs that aren't among those timed here. Atoms count as bonded within 1.22 times the sum of their covalent radii plus 0.1 Å, and hollows of different stacking aren't told apart.", "search": "The learned potential PET-MAD began 18 scans and 40 guesses with the bonds half made, and refined the lowest, which it also tried at 24 other places. Another learned potential climbed from 32 copies of the lowest tops. DFT tried 3 of the lowest paths, and a lower one may exist. Moves between sites and conformers are taken to be faster than the step. One calculator jumped between all these structures, which is the likely cause of any warning on its trajectory's energy.", "known_errors": ["Against 15 barriers of small molecules on Ru, Rh, Ir and NiAl, derived from measurements (three are those of functionals that match molecular beams, one of them RPBE), the mean absolute error was 0.41 eV (46% of the mean size) in rev-vdW-DF2, 0.50 (55%) in r²SCAN+rVV10, 0.35 (39%) in optB88-vdW and 0.16 (18%) in RPBE. On average rev-vdW-DF2 put the 7 from the gas 0.56 eV (77%) too low, the 5 splittings on the surface 0.29 eV (31%) too low and the 3 recombinations 0.28 eV (22%) too high. In rev-vdW-DF2, 29 differences between them of over 0.2 eV (0.87 on average) were 58% off, and 86% had the right sign. So rev-vdW-DF2 missed our pass mark (0.2 eV and 25%, with differences under 50% off and 85% right in sign). RPBE met it. Trends between faces are barely tested. No measured case had a halogen, a precursor or a large ligand, or was on Mo or a silicide.", "In all 26 whole reactions that were checked against tabulated enthalpies (of metal halides, carbonyls and RuO₄), all four methods put the way from the gaseous precursor to the film too far uphill, by a mean 1.6 to 1.9 eV a molecule (47% to 57% of the mean size). Their spread doesn't show this error, and how it's shared among the steps is unknown.", "A random 162 steps were searched again on PET-MAD alone, about three times as hard and from another seed. In rev-vdW-DF2 its top was over 0.1 eV lower (about 14% of a typical barrier) in 24, and that much higher in 11. Only 10 of the lower ones were converged saddles that lead to the products, and those were at most 0.5 eV lower.", "As a test of the program alone, VASP made r²SCAN+rVV10 single points on the same structures for 1099 steps of smaller fragments without spin. Its barriers differed from our DFT code's by a mean 0.004 eV (0.6% of their mean size), and by at most 0.03."], "outcome": "The top is a saddle that was converged on DFT's forces, with a negative curvature along its mode. DFT relaxations from its two sides gave the structures before and after it. Those could stop at 0.05 eV/Å, so either may be a shelf and no true minimum.", "top_above_the_reactants_eV": {"rev-vdW-DF2": 0.28, "r²SCAN+rVV10": 0.37, "optB88-vdW": 0.29, "RPBE": 0.44, "range": "0.16 eV, 46% of their mean size (0.09 eV without RPBE)"}, "reaction_energy_eV": {"rev-vdW-DF2": -0.22, "r²SCAN+rVV10": -0.12, "optB88-vdW": -0.21, "RPBE": -0.1, "range": "0.12 eV, 74% of their mean size (0.10 eV without RPBE)", "signs": "agree"}, "rates": {"about": "By transition-state theory, at kT/h over the highest in free energy of the top and the two sides, with no tunnelling, diffusion or count of equivalent paths. Where two fragments meet, a constant is per site, and is to be multiplied by both coverages. The adsorbate's atoms vibrate harmonically on a rigid slab, with imaginary modes and those under 50 cm⁻¹ raised to that, which understates the entropy of what is loosely bound.", "°C": [200, 300, 400], "forward": {"rev-vdW-DF2_zero_point_change_to_the_top_eV": -0.04, "rev-vdW-DF2_prefactor_over_the_top_at_300_°C_per_s": "2.4e+12", "log10_rate_constant_per_s": {"rev-vdW-DF2": [9.7, 10.2, 10.6], "r²SCAN+rVV10": [8.8, 9.5, 10.0], "optB88-vdW": [9.7, 10.2, 10.5], "RPBE": [8.1, 8.9, 9.4], "range": [1.6, 1.3, 1.2], "range_without_RPBE": [0.9, 0.7, 0.6]}}, "backward": {"rev-vdW-DF2_zero_point_change_to_the_top_eV": 0.02, "rev-vdW-DF2_prefactor_over_the_top_at_300_°C_per_s": "4.4e+12", "log10_rate_constant_per_s": {"rev-vdW-DF2": [7.1, 8.1, 8.8], "r²SCAN+rVV10": [7.2, 8.2, 8.9], "optB88-vdW": [7.1, 8.1, 8.8], "RPBE": [6.7, 7.7, 8.5], "range": [0.5, 0.5, 0.4], "range_without_RPBE": [0.1, 0.1, 0.1]}}}, "in_rev-vdW-DF2": {"apart": {"AlH3Cl*": "Al to 4 Al; H to 1 Al (×3)", "AlH3*": "Al to 4 Al and 1 Ni; H to 1 Al (×3)", "Cl*": "Cl to 2 Al"}, "along_the_path": {"before": {"eV_against_the_top_on_the_structures_mesh": -0.05, "parting_Al1–Cl2_Å": 2.45, "bonded": "Al to 4 Al; Cl to 1 Al; H to 1 Al (×2)"}, "top": {"eV_against_the_top_on_the_structures_mesh": 0.0, "parting_Al1–Cl2_Å": 2.88, "bonded": "Al to 4 Al and 1 Ni; Cl to 1 Al; H to 1 Al (×2)"}, "after": {"eV_against_the_top_on_the_structures_mesh": -0.09, "parting_Al1–Cl2_Å": 3.43, "bonded": "Al to 4 Al and 1 Ni; Cl to 2 Al; H to 1 Al (×2)"}}, "at_the_top": {"bonds_to_the_slab_Å": {"Al1–Al(s)": [2.64, 2.77, 2.9, 2.91], "Al1–Ni(s)": [2.79], "Cl2–Al(s)": [2.29], "H3–Al(s)": [1.72], "H4–Al(s)": [1.78]}, "own_bonds_Å": {"Al1–H3": 1.75, "Al1–H4": 1.71, "Al1–H5": 1.58}, "bader_charge_e": -1.35, "bader_charges_e": {"Al1": 1.86, "Cl2": -0.85, "H3": -0.87, "H4": -0.83, "H5": -0.67}, "work_function_eV": {"clean": 3.87, "with_it": 4.3}, "d_band_centre_of_the_bonded_atoms_when_clean_eV": -2.25, "largest_move_of_a_slab_atom_Å": 0.26, "wavenumbers_cm-1": "43i 93 168 192 203 244 348 519 602 679 1178 1241 1361 1437 1880", "structure_Å": "Al1 0.00 0.00 1.78; Cl2 2.63 -1.09 2.22; H3 -1.52 0.86 1.70; H4 0.96 1.42 1.76; H5 -0.22 -0.80 3.13; Ni(s) 0.13 -0.21 -0.99; Al(s) -0.93 -2.09 -0.02; Al(s) 1.84 -1.48 0.11; Al(s) -1.88 0.60 0.03; Al(s) 1.28 1.73 0.04"}}, "run_times": ["a search for a fragment's poses with the learned potential PET-MAD (95 atoms): 236 s on 16 vCPUs (AMD EPYC).", "a search for a step's saddles with the learned potential PET-MAD (95 atoms): 1,075 s on 16 vCPUs (AMD EPYC).", "rev-vdW-DF2 search for a saddle and its ends in our DFT code, with the learned potential PET-MAD choosing the steps (95 atoms): 728 s on 16 vCPUs (AMD EPYC).", "rev-vdW-DF2 relaxation of a slab in our DFT code (90 atoms): 31 s on 16 vCPUs (AMD EPYC).", "rev-vdW-DF2 single point on a slab in our DFT code, with a search for lower electronic states, 3 runs (90 to 95 atoms): 43 to 650 s each on 16 vCPUs (Intel Xeon).", "r²SCAN+rVV10 single point on a slab in our DFT code, with a search for lower electronic states, 2 runs (90 to 95 atoms): 135 s each on 16 vCPUs (AMD EPYC).", "optB88-vdW single point on a slab in our DFT code, with a search for lower electronic states, 2 runs (90 to 95 atoms): 32 to 39 s each on 16 vCPUs (AMD EPYC).", "RPBE single point on a slab in our DFT code, with a search for lower electronic states, 2 runs (90 to 95 atoms): 38 to 42 s each on 16 vCPUs (AMD EPYC).", "searches for saddles and their ends with a learned potential, and not DFT (95 atoms): 15 s on one shared H100.", "rev-vdW-DF2 force constants of an adsorbate by finite differences in our DFT code (95 atoms): 470 s on 16 vCPUs (Intel Xeon)."]}